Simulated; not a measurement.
{"formula": "BiCdSe2I", "space_group": "C2/m", "property": "band gap under pressure", "method": {"name": "r²SCAN+rVV10, from cells of slightly less and more volume with the shape and atoms relaxed, at 0 K", "program": "dft", "known_error": "In our tests of r²SCAN on nine mostly stiff crystals without moments, the gap's dE/d ln V was on average 1.0 eV from the measured one and its dE/dP 7 meV per GPa, though a soft crystal's error per GPa can be many times that."}, "notes": ["The slopes leave out spin–orbit coupling, which can change them.", "The remaining notes are on the crystal's structure and ground state.", "Without spin–orbit coupling, the gap in r²SCAN+rVV10 of a compound of Pb, Bi or Po can be far wider than the real one, as it is in PbTe and Bi₂Te₃.", "With spin–orbit coupling a gap in r²SCAN+rVV10 is usually too narrow, so it needn't be nearer the real one than the gap without."], "values": {"gap_slope_with_pressure_meV_per_GPa": 32.7, "gap_slope_with_log_volume_eV": -1.19, "least_direct_gap_slope_with_log_volume_eV": -1.38, "hydrostatic_bulk_modulus_GPa": 36.4}, "structure": {"cell": {"a": 13.636, "b": 4.193, "c": 10.19, "beta": 91.44}, "sites": [["Bi", "4i", 0.2846, 0, 0.1874], ["Cd", "2a", 0, 0, 0], ["Cd", "2c", 0, 0, 0.5], ["Se", "4i", 0.0795, 0, 0.7582], ["Se", "4i", 0.3578, 0, 0.9419], ["I", "4i", 0.3602, 0, 0.5754]], "relaxed_in": "r²SCAN+rVV10", "starting_structure": "a calculated one from the Materials Project"}, "ground_state": {"method": "r²SCAN+rVV10", "program": "dft", "energy_above_hull_meV_per_atom": 3, "band_gap_eV": 1.68, "band_gap_with_spin_orbit_eV": 1.26, "magnetic_order": "none"}, "notes_on_the_results": {"notes": ["With 2% less and more volume (steps of 0.02 in ln V), and the shape and atoms relaxed, the pressure changes by +0.78 and −0.67 GPa, which is a bulk modulus of 36.4 GPa. Each 1% of volume changes a by 0.40%, b by 0.19% and c by 0.41%, and the angles too.", "The r²SCAN+rVV10 gap changes by +24 meV when squeezed and by −24 meV when stretched, so dE/d ln V is −1.19 eV and dE/dP is 32.7 meV per GPa.", "The least direct gap changes by +28 meV when squeezed and by −27 meV when stretched, so its dE/d ln V is −1.38 eV and its dE/dP is 37.9 meV per GPa."]}, "run_times": {"this_property": ["r²SCAN+rVV10 relaxation in a fixed cell, 9 runs (10 atoms, 144 k-points): from 13 s (4 steps) to 39 s (5 steps) on 16 vCPUs (AMD EPYC), summing to 3.8 min.", "r²SCAN+rVV10 single point with band energies (10 atoms, 40 k-points, bands at 39 k-points): 25 s on 4 vCPUs (AMD EPYC).", "r²SCAN+rVV10 single point with band energies, 2 runs (10 atoms, 40 k-points, bands at 39 k-points): 10 to 13 s each on 16 vCPUs (AMD EPYC).", "Together these used 69 vCPU-minutes."]}}